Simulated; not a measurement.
{"formula": "C9H5N3", "space_group": "P2_1/c", "property": "point defect", "of": {"defect": "C vacancy", "site": ["C", "4e", 0.1654, 0.2346, 0.4849]}, "method": {"name": "r²SCAN+rVV10 supercell at one k-point, searched from several starting structures in PBEsol, corrected for its size, and set against HSE06's band edges", "program": "VASP 6.6.1, with our DFT code for the band edges and the permittivity, and pydefect 0.10.1 for the correction"}, "notes": ["The remaining notes are on the crystal's structure and ground state.", "In a crystal of molecules, the gap in r²SCAN+rVV10 was typically 35 to 45% narrower than by G₀W₀ in our tests."], "caution": "Some of these results are doubtful; see the notes after them.", "values": {"host_band_gap_eV": 3.13, "stable_charges": [0], "transition_levels": [], "formation_energy_with_fermi_level_at_valence_band_top_eV": {"0": 0.14}, "formation_energy_with_fermi_level_in_mid_gap_eV": 0.14, "growth_for_these_energies": {"chemical_potentials_from_elements_at_0_K_eV": {"C": 0.0}, "in_equilibrium_with": ["the phases into which the crystal would decompose, in its place", "elemental C", "solid C₃H₆N₆"]}}, "structure": {"cell": {"a": 3.74, "b": 18.731, "c": 10.029, "beta": 92.03}, "sites": [["C", "4e", 0.0531, 0.1709, 0.4206], ["C", "4e", 0.1231, 0.1057, 0.4776], ["C", "4e", 0.1654, 0.2346, 0.4849], ["C", "4e", 0.3147, 0.1023, 0.6015], ["C", "4e", 0.3136, 0.6026, 0.6631], ["C", "4e", 0.3532, 0.233, 0.6048], ["C", "4e", 0.3509, 0.028, 0.1642], ["C", "4e", 0.4341, 0.167, 0.6653], ["C", "4e", 0.4354, 0.5389, 0.7265], ["H", "4e", 0.0303, 0.0564, 0.4315], ["H", "4e", 0.0947, 0.6743, 0.1741], ["H", "4e", 0.0989, 0.215, 0.9379], ["H", "4e", 0.1634, 0.6002, 0.5685], ["H", "4e", 0.4412, 0.2183, 0.1543], ["N", "4e", 0.2703, 0.0805, 0.1102], ["N", "4e", 0.3769, 0.6653, 0.7168], ["N", "4e", 0.3819, 0.0381, 0.6582]], "relaxed_in": "r²SCAN+rVV10", "starting_structure": "a measured one from the Crystallography Open Database"}, "ground_state": {"method": "r²SCAN+rVV10", "program": "our DFT code", "energy_above_hull_meV_per_atom": 285, "magnetic_order": "none"}, "notes_on_the_results": {"notes": ["Charges from +2 to −2 were calculated, in a supercell of 204 atoms whose images lie 10.8 Å apart. There, at one mean-value k-point, away from Γ, VASP relaxed nine defect structures with PBEsol, and then, with r²SCAN+rVV10, the best at each charge that the defect held. A relaxation stops, often at its first step in the second functional, once it is predicted to gain under 4 meV more in the first or 8 meV in the second, and that gain is counted. One that runs out of steps may have up to 50 meV left. The size correction (after Kumagai and Oba) uses a static permittivity of 2.7 to 4.3 by axis. Of two sites it is on the one that is lowest at a charge of 0, by 2.36 eV in PBEsol. Its other charges were started only there, and on another site its levels may differ. Of the nine sites that C has, only three were calculated.", "Aligned by the mean electrostatic potential, HSE06's valence-band top lies 0.29 eV below r²SCAN+rVV10's, and its conduction-band bottom 0.39 eV above r²SCAN+rVV10's, whose gap is 2.45 eV with the supercell's settings. Unless it is said below, a deep level stays put while those edges move, so its depth changes by that edge's shift.", "The defect is neutral at every Fermi level, with no level in the gap.", "At a charge of 0, one H atom nearby moves 1.7 Å, into the empty site, and then has 1 C at 1.10 Å, while 2 other H atoms move 0.9 to 1.5 Å, and 3 atoms have between them formed 1 C–H bond of 1.10 Å and 1 C–C bond of 1.50 Å.", "By these energies the crystal can't form from H₂ and N₂ at 1000 K and 1 bar (−0.71 eV for H and −1.03 eV for N), so, of the growths that its competing phases allow, the one that needs the least of those gases is taken, whether or not it is the best. These energies put the crystal 285 meV per atom above its competing phases of other formulas, so it is taken as level with them, which narrows the chemical potentials' range or fixes them.", "It didn't settle on every site, so a lower one may have been missed.", "No growth is in equilibrium with so unstable a crystal. Its own atoms' chemical potentials are on average 0.28 eV higher than those that are used, and one element's may be many times that, which would shift the formation energies, but not the levels.", "Only the nearest neighbours are listed, so longer bonds may be left out. HSE06 often makes so wide a gap too narrow, by a few tenths of an eV or, in the widest, by over 2 eV, so levels may lie further from one edge or both than is given, and one just inside the true gap may be missed. The edges' error also passes into the formation energies of charged states, and of those with a shallow or localised carrier."], "on_the_method": {"known_error": "This sort of defect wasn't checked systematically, but donors' levels deeper than 0.1 eV were 0.4 eV from measured ones on average, and anion vacancies' 0.6 eV; formation energies were 0.5 eV off for Schottky and Frenkel pairs, nearly all in halides, and a like calculation of neutral oxygen vacancies was 0.8 eV off."}}, "run_times": {"this_property": ["Our DFT code, r²SCAN single point, 2 runs (68 atoms): 14 s (16 k-points) and 38 s (54 k-points) on 16 vCPUs (Intel Xeon).", "Our DFT code, r²SCAN single point with band energies, 3 runs (68 atoms): from 13 s (28 k-points, bands at 4 k-points) to 19 s (16 k-points, bands at 12 k-points) on 16 vCPUs, summing to 49 s.", "Our DFT code, HSE06 single point with band energies (68 atoms, 12 k-points, bands at 2 k-points): 5.1 min on 32 vCPUs (Intel Xeon).", "Our DFT code, r²SCAN DFPT Γ-point phonons, permittivity and Born charges with their ground state (68 atoms, 20 k-points, further k-points of its own for the field's response): 2.5 min on 16 vCPUs (AMD EPYC).", "pydefect, finite-size charge corrections, 6 runs: 3 to 5 s each on 4 vCPUs (AMD EPYC), summing to 24 s.", "Its runs, timed or not, include those on the perfect crystal, and any on an element, but not those behind its hull of competing phases."]}}